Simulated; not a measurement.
{"film": "silicon-rich hydrogenated amorphous silicon nitride (SiN:H) with 13% H", "guest": "Bi", "charge": "+1", "method": "Plane-wave PAW DFT in our DFT code, at Γ, in fixed periodic cells with one added atom of the guest. Many starts were proposed by a learned potential, and r²SCAN found every structure here, with a cutoff of 330 eV, coarse grids and a held total spin. Energies are single points at those structures, with a free spin and the program's search for lower electronic states, in r²SCAN, r²SCAN+rVV10 and PBEsol at 570 eV, and in HSE06 and DD-PBE0 at 510 eV. (The cutoffs are smooth, and the program's warnings quote their upper ends, 10% higher.) Another method may prefer another site, spin or path than r²SCAN's. DD-PBE0 is PBE0 with 1/ε∞ of exact exchange, here 0.25. A full shell with a wide gap was tested for a magnetic state only in r²SCAN. There is no spin–orbit coupling, and no thermal or zero-point term. A cell's highest filled and lowest empty Kohn–Sham levels are given where they lie at the guest, shifted for its images, which can put them outside the gap.", "cells": "The film is modelled by 5 periodic cells, with no surface, which were chosen from 12 for a low energy and a wide gap. Each was built from chosen groups, with no dangling bond, by Wooten, Winer and Weaire's bond switching on our own rough springs, at a chosen 2.6 g/cm³, so its chemistry is assumed, and a deposited film has more defects. The learned potential PET-MAD-S 1.6 then relaxed each, with or without a brief anneal, and kept whichever of 50 or more local disturbances lowered it, and r²SCAN+rVV10 relaxed it to zero stress. This record uses 2 of them.", "check_against_measurements": "This film and charge haven't been checked. In the method's main check, which it missed, singly charged ions' barriers in SiO₂ and As₂Se₃ were about a quarter too low. Six looser comparisons were from 56% too low to 31% too high, and four disputed or doubtful measurements were missed by factors of 2 to 9.", "known_errors": "Cells' barriers scatter by a median 21% of their mean. A missed chain leaves a barrier too high, and a missed site too low. Searched twice as hard from another seed, 11 barriers under 2.8 eV moved by a mean of 7% (37% at worst). Higher ones are usually too high: 11 moved by a mean of 12% (39% at worst), mostly downwards. The RPA, at r²SCAN's structures, differed from 113 full shells' barriers by a mean of 4%, and VASP's r²SCAN from 14 barriers by 1%. In cells four times as large, 9 barriers at charge +1 moved by a mean of 1.4%, and 3 other saddles weren't found again. Real films have rarer and deeper traps, and other defects, than a few small cells do.", "film_alone": {"atoms_in_a_cell": {"Si": 52, "N": 56, "H": 16}, "density_g_per_cm3": 2.63, "r²SCAN_permittivity_at_Γ_as_a_median_of_three_cells": {"static": 7.06, "optical": 4.07}, "gap_at_Γ_eV": {"r²SCAN": 2.62, "r²SCAN+rVV10": 2.59, "PBEsol": 2.21, "HSE06": 3.29, "DD-PBE0": 4.03}, "flaws_summed_over_these_cells": {"Si with 3 bonds": 2}}, "definitions": "A cell's barrier is the highest top on the lowest chain of hops found that takes the guest from its lowest site to a site at least 10 Å away, and counts from the lowest site. The search, in r²SCAN, pulled the guest from the low sites in many directions, ran elastic bands between some of them, converged the saddles that mattered, and relaxed to both sides of each. The other methods were run only at the first site and r²SCAN's one or two highest tops, so they can miss their own highest. It's that atom's own barrier, with no field and no other defect. The charge is the whole cell's, and the barrier has no correction for its images. The film's strain energy is that of its atoms as they stand, with the guest taken away, over the untouched film. Its lasting change compares the last site with the first, each emptied and relaxed. Two of the film's atoms count as bonded up to 0.33 Å over their covalent radii's sum, unless both are Si, Ge, B or P and they share two or more N, O or C neighbours. A bond is listed as broken or made only if their distance also changes by over 0.5 Å, and a metal's contacts with metals, Si or Ge aren't listed.", "this_charge's_mean_energy_over_the_stablest_at_mid-gap_eV": {"r²SCAN": 0.0, "HSE06": 0.0}, "mean_barrier_eV": {"r²SCAN+rVV10": 6.21, "PBEsol": 5.42, "HSE06": 6.07, "DD-PBE0": 6.1}, "methods_spread_percent_of_r²SCAN's": 13, "methods_agree_on_the_cells'_order": true, "rates": {"about": "log₁₀ of the rate a second of such a move, from each method's mean barrier, with an assumed prefactor of 10¹³ a second, no field, and the film and the charge unchanged. An error of 0.2 eV is 1.5 powers of ten at 400 °C.", "100 °C": {"r²SCAN": -71.1, "r²SCAN+rVV10": -70.9, "PBEsol": -60.2, "HSE06": -69.0, "DD-PBE0": -69.4, "r²SCAN's_slowest_and_fastest_cells": [-86.2, -56.1]}, "400 °C": {"r²SCAN": -33.6, "r²SCAN+rVV10": -33.5, "PBEsol": -27.6, "HSE06": -32.4, "DD-PBE0": -32.7, "r²SCAN's_slowest_and_fastest_cells": [-42.0, -25.3]}}, "by_cell": {"cell 1": {"search": "3 paths that a learned potential proposed, 195 pulls (65 of them drawing together atoms of the film that had lost a bond) and 9 bands met 129 sites and 15 converged saddles, in 10,967 force calls, of which the last 7,360 gained little or nothing.", "barrier_eV": {"r²SCAN+rVV10": 7.29, "PBEsol": 6.11, "HSE06": 7.15, "DD-PBE0": 7.19}, "r²SCAN": {"lowest_site": {"film's_bonds_changed": {"broken": {"Si–Si": 1, "Si–H": 1}}, "neighbours_Å": "H 1.79, Si 2.63, Si 2.69", "cell's_moment_μB": 0, "film's_strain_energy_eV": 5.39, "atoms_within_3.6_Å_of_the_guest_xyz": "H -0.65 -0.91 1.40; Si 2.46 -0.57 0.75; Si 0.27 1.99 1.79; H -2.81 -0.60 0.07; H -2.57 0.78 1.19; H 1.21 2.19 -1.84; N -3.01 -1.54 -0.26; N 3.35 0.72 -0.09; N -1.17 -2.28 -2.32; N 2.29 -0.72 2.57; N -1.21 2.94 1.67"}, "highest_top": {"distance_from_the_lowest_site_Å": 7.0, "film's_bonds_changed_since_then": {"broken": {"Si–N": 1, "Si–H": 1}, "made": {"Si–Si": 1, "Si–H": 1, "Si–N": 1}}, "neighbours_Å": "H 1.84, N 2.13, N 2.47, N 2.50, N 2.64", "cell's_moment_μB": 0, "film's_strain_energy_eV": 9.4, "atoms_within_3.6_Å_of_the_guest_xyz": "H 0.85 -0.53 1.55; N -1.32 -1.63 -0.38; N 1.81 -0.64 -1.56; N -1.06 1.93 1.19; N 1.19 2.17 -0.91; Si 0.48 2.78 0.57; Si -2.81 -0.80 -0.22; Si 2.66 1.02 -0.94; Si -0.53 -2.96 0.29; N 1.21 -2.85 0.33; Si -2.67 1.78 0.36; Si 2.03 -2.31 -1.08; N 1.70 2.40 1.71; N 0.60 1.05 -3.36"}, "hops": [{"top_eV": 1.93, "neighbours_at_the_top_Å": "H 1.79, Si 2.65, Si 3.05", "next_site_eV": 0.76, "neighbours_there_Å": "H 1.80, N 2.51, Si 2.69", "guest_moves_Å": 1.0, "film's_largest_move_Å": 1.7, "lesser_sites_passed": 1}, {"top_eV": 1.91, "neighbours_at_the_top_Å": "H 1.86, N 2.62", "next_site_eV": 1.39, "neighbours_there_Å": "H 2.08, N 2.60, N 2.61", "guest_moves_Å": 0.7, "film's_largest_move_Å": 2.6}, {"top_eV": 2.26, "neighbours_at_the_top_Å": "H 2.03, N 2.48", "next_site_eV": 1.41, "neighbours_there_Å": "N 2.23, N 2.45, Si 2.59", "guest_moves_Å": 3.0, "film's_largest_move_Å": 1.1}, {"top_eV": 1.93, "neighbours_at_the_top_Å": "H 1.97, H 2.29, N 2.79", "next_site_eV": 1.51, "neighbours_there_Å": "H 2.09, H 2.37, N 2.49", "guest_moves_Å": 2.3, "film's_largest_move_Å": 0.7, "lesser_sites_passed": 2}, {"neighbours_at_the_top_Å": "H 1.84, N 2.13, N 2.47, N 2.50, N 2.64", "next_site_eV": 0.75, "neighbours_there_Å": "H 1.80, N 2.51, Si 2.63, N 2.71", "guest_moves_Å": 7.1, "film's_largest_move_Å": 2.2, "lesser_sites_passed": 1}, {"top_eV": 1.79, "neighbours_at_the_top_Å": "H 2.38, N 2.60, N 2.66", "next_site_eV": 1.5, "neighbours_there_Å": "H 2.19, N 2.46, N 2.52", "guest_moves_Å": 2.8, "film's_largest_move_Å": 2.2, "lesser_sites_passed": 1}], "film's_bonds_changed_at_the_end": {"made": {"Si–Si": 1, "Si–H": 1}}, "lasting_change_in_the_film_eV": -1.51}}, "cell 2": {"search": "3 paths that a learned potential proposed, 269 pulls (90 of them drawing together atoms of the film that had lost a bond) and 5 bands met 128 sites and 24 converged saddles, in 11,897 force calls, of which the last 7,413 gained little or nothing.", "barrier_eV": {"r²SCAN": 5.12, "r²SCAN+rVV10": 5.13, "PBEsol": 4.73, "HSE06": 4.99, "DD-PBE0": 5.01}, "r²SCAN": {"lowest_site": {"film's_bonds_changed": {"broken": {"Si–H": 1}}, "neighbours_Å": "H 1.81, H 2.30, N 2.41, Si 2.76", "cell's_moment_μB": 0, "lowest_empty_level": {"over_the_film's_valence_edge_eV": 1.57, "share_on_the_guest": 0.28}, "film's_strain_energy_eV": 4.01, "atoms_within_3.6_Å_of_the_guest_xyz": "H 1.50 0.91 0.42; H 1.44 0.34 -1.76; N -0.79 1.35 1.84; H -2.11 -1.47 0.63; H -1.75 1.49 1.50; Si 1.13 -1.86 1.69; H 1.04 2.88 -0.34; H 3.20 -0.35 -0.65; H 0.51 -3.06 -1.19; N 0.24 3.32 0.09; Si -0.03 2.99 1.72; N 2.77 -1.25 1.75; Si -0.88 0.60 3.42"}, "highest_top": {"distance_from_the_lowest_site_Å": 9.7, "film's_bonds_changed_since_then": {"broken": {"Si–N": 1}, "made": {"Si–H": 1}}, "neighbours_Å": "N 2.15, Si 2.49, N 2.68, Si 2.68, N 2.71, N 2.75, N 2.76", "cell's_moment_μB": 0, "highest_filled_level": {"over_the_film's_valence_edge_eV": -0.06, "share_on_the_guest": 0.15}, "lowest_empty_level": {"over_the_film's_valence_edge_eV": 0.78, "share_on_the_guest": 0.42}, "film's_strain_energy_eV": 5.71, "atoms_within_3.6_Å_of_the_guest_xyz": "N -0.66 1.92 0.71; Si 2.31 -0.15 0.90; H 0.02 -2.62 -0.31; N -2.57 -0.21 0.73; Si -0.04 -2.10 -1.66; N 1.35 0.43 2.31; N 1.56 -1.30 -1.85; N -1.63 -1.36 -1.75; Si -2.24 1.49 1.27; N 0.40 -2.33 1.88; H -0.13 -0.08 -3.26; N 3.12 0.93 -0.13; Si -2.98 -1.19 -0.71; Si -0.28 3.28 -0.21; Si 1.00 -1.12 3.02; H -0.56 3.06 -1.65; Si 1.32 -0.38 -3.31"}, "hops": [{"top_eV": 1.78, "neighbours_at_the_top_Å": "H 1.82, Si 2.73", "next_site_eV": 0.87, "neighbours_there_Å": "H 1.81, Si 2.67, Si 2.69", "guest_moves_Å": 1.0, "film's_largest_move_Å": 3.7, "lesser_sites_passed": 1}, {"top_eV": 2.66, "top_is": "the highest point of a pull or a band, as no saddle converged", "neighbours_at_the_top_Å": "H 2.31, N 2.48", "next_site_eV": 0.89, "neighbours_there_Å": "H 2.23, H 2.34, N 2.42", "guest_moves_Å": 1.2, "film's_largest_move_Å": 2.5, "lesser_sites_passed": 1}, {"top_eV": 0.98, "neighbours_at_the_top_Å": "N 2.35", "next_site_eV": 0.7, "neighbours_there_Å": "N 2.38, Si 2.65", "guest_moves_Å": 0.6, "film's_largest_move_Å": 1.9}, {"top_eV": 1.85, "top_is": "the highest point of a pull or a band, as no saddle converged", "neighbours_at_the_top_Å": "N 2.23, Si 2.94", "next_site_eV": 0.71, "neighbours_there_Å": "H 2.15, H 2.20, N 2.41, N 2.56", "guest_moves_Å": 1.9, "film's_largest_move_Å": 1.8, "lesser_sites_passed": 1}, {"top_eV": 4.93, "neighbours_at_the_top_Å": "N 2.15, Si 2.63, Si 2.94", "next_site_eV": 0.95, "neighbours_there_Å": "H 1.77, H 1.95, Si 2.60", "guest_moves_Å": 6.0, "film's_largest_move_Å": 1.7, "lesser_sites_passed": 4}, {"top_eV": 5.12, "neighbours_at_the_top_Å": "N 2.15, Si 2.49, N 2.68, Si 2.68, N 2.71, N 2.75, N 2.76", "next_site_eV": 4.49, "neighbours_there_Å": "N 2.14, N 2.43, N 2.46, Si 2.48, N 2.64, N 2.71", "guest_moves_Å": 4.8, "film's_largest_move_Å": 2.7, "lesser_sites_passed": 1}], "film's_bonds_changed_at_the_end": {"broken": {"Si–N": 1}, "made": {"Si–H": 1}}, "lasting_change_in_the_film_eV": 0.0}}}, "run_times": ["further relaxations at one charge, in r²SCAN at the searches' cutoff, in our DFT code, 2 runs (125 atoms): 60 to 73 s each on one H100.", "a stretch of the search for hops, in r²SCAN at the searches' cutoff, in our DFT code, 4 runs (125 atoms): 362 to 821 s each on one H100.", "searches for saddles and their ends with a learned potential, and not DFT, 4 runs (125 atoms): 170 to 289 s each on one shared H100.", "saddles from proposed paths, in r²SCAN at the searches' cutoff, in our DFT code, 2 runs (125 atoms): 104 to 129 s each on one H100.", "single points in r²SCAN, with the search for lower states, in our DFT code, 7 runs (124 to 125 atoms): 133 to 1,207 s each on 8 vCPUs (AMD EPYC 9755).", "single points in r²SCAN, then r²SCAN+rVV10, then PBEsol, with the search for lower states, in our DFT code, 5 runs (125 atoms): 120 to 428 s each on 8 vCPUs (AMD EPYC 9755).", "single points in HSE06, then DD-PBE0, with the search for lower states, in our DFT code, 5 runs (125 atoms): 26 to 42 s each on one H100.", "relaxations of the film with the guest taken out, in r²SCAN at the searches' cutoff, in our DFT code, 2 runs (124 atoms): 238 to 278 s each on 4 vCPUs (AMD EPYC 9755)."]}